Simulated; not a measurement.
{"title": "Infrared bands before and after a step. First ligand exchange, on α-cristobalite SiO₂(101) with 4.9 single silanols per nm²: Ir(EtCp)(cod) binds at O–H and loses EtCp as EtCpH", "sort": "first ligand exchange", "process": "Steps of this sort occur in a precursor's half-cycle of atomic layer deposition. These molecules and this surface are one of many combinations that were calculated for comparison, and need not be a working process.", "equation": "O–H* + Ir(EtCp)(cod) → O–Ir(cod)* + EtCpH", "notation": "A star marks what is bound to the surface. EtCp is ethylcyclopentadienyl and cod is 1,5-cyclooctadiene.", "surface": "α-cristobalite SiO₂(101) with 4.9 single silanols per nm²", "molecules": ["Ir(EtCp)(cod), (1,5-cyclooctadiene)(ethylcyclopentadienyl)iridium", "EtCpH, 1-ethylcyclopentadiene"], "method": {"structures": "The slab was cut from the bulk crystal, with two sheets of tetrahedra. Its lowest layers are held at the bulk's places, and their cut bonds are capped with H. Its top was annealed with the learned potential PET-MAD-S 1.6, and r²SCAN+rVV10 then chose among several forms. The cell has r²SCAN+rVV10's own lattice constants. A learned potential (or in a few steps a rule) proposed the step's product, and r²SCAN+rVV10 in our DFT code relaxed it and the surface before the step. Lower forms may exist. The periodic cell is 12.86 by 12.86 Å at 99°, with about 10 Å of vacuum along z. For this record each method relaxed all but the 40 held atoms again, in that same cell, by our quasi-Newton optimiser on VASP's forces, to 0.015 eV/Å unless a doubt says otherwise.", "dft": "Plane-wave PAW DFT in VASP 6.6.1, with a cutoff of 520 eV, the Γ point alone, Gaussian smearing of 0.01 eV, a dipole correction, and no spin unless a note says so. A value is r²SCAN+rVV10's unless it names another method.", "vibrations": "Each method's force constants are from central differences of its forces, at ±0.03 Å, or ±0.015 Å for an H on C, N, O, F or another H. Only the atoms whose positions are listed move: the added and the reacting groups, some other groups whose bond to H the step stretches, shortens or turns, and some of the atoms that hold them. The others are held in place, and atoms that a translation of the slab relates share their constants.", "bands": "A band gathers nearby modes with one assignment, and gives their summed intensity and their mean wavenumber, weighted by the intensities of r²SCAN+rVV10's modes. Another method's modes, and those with every moving H replaced by D, are matched by overlap, and left out where that is poor. Modes under 300 cm⁻¹ aren't given, nor the slab's own, nor most that are dark because like groups move out of phase. A band's coupling is the kinetic energy that the held neighbours would have as free masses, as a share of its own. It's stated from 4%, where the band is less sure, and the band is left out from 8%, or from 30% for a ligand's own motion. Some that are given still lie among the slab's own phonons, and would mix with them.", "assignments": "Our code makes the assignments, by each bond's share of the potential energy and the bends' kinetic energies. Shares are rough for bends, and for bonds in a ring or a bridge, so a name with a share under half is unsure too. “On” lists a group's bonded neighbours, and a dash says nothing of a bond's order. Symmetric and antisymmetric compare a bridge's bonds to like atoms, and otherwise the like bonds of the atom that is named first. A skeletal bend changes the directions of the named atom's bonds to heavy atoms. Its share is scaled down above 1100 cm⁻¹, where such motion is mostly recoil. A group is called hydrogen-bonded if its H points towards a C, N, O or F within 2.2 Å, and weakly so within 2.6 Å. Those limits are 2.3 and 2.9 Å for a heavier chalcogen or halogen, and 1.8 and 2.05 Å for a hydride. A force constant is the Cartesian one between the bond's two atoms, along the bond, and not a valence one.", "intensities": "An intensity is the usual double-harmonic one, per mole of cells, for only the named directions of the field. The normal one is from the slope of the whole cell's dipole, so it includes the slab's screening, and is that for a field in the vacuum. That slope is found from the forces in fields of ±0.1 V/Å in PBEsol, and otherwise from the displacements. The in-plane one sums both directions, from PBEsol's Born charges by perturbation theory, with no dipole correction. These are rough on so few k-points, and what their sum misses zero by is taken off the slab's own heavy atoms. ", "anharmonicity": "“With anharmonicity” is an estimate for stretches of H, which takes each bond as a Morse oscillator whose exponent is from DFT's forces at ±0.06 Å, with one exponent for all of a carbon's H. It's rough for hydrogen-bonded groups."}, "known_errors": ["Against 27 measured bands of groups on oxides and nitrides, mostly as powders or films, r²SCAN+rVV10's wavenumbers (with anharmonicity for stretches of H, and otherwise harmonic) are a median 1.5% off, or 27 cm⁻¹, with 11 too high. 25 are within 6%, and the worst is 9% off. Of 24 differences of 20 cm⁻¹ or more between like bands, 19 have the right sign, and their median error is 60%. 2 more measured bands couldn't be matched with a calculated one. 1 hadn't finished, and couldn't turn the verdict. That missed our marks, which were a median of 2.5%, nine in ten within 6%, four signs in five, and differences to 50%.", "Intensities weren't checked on surfaces. In 21 measured bands of 8 small gases, r²SCAN+rVV10's are a median 18% off, and lie between 0.7 and 1.6 times the measured ones, which are themselves unsure by 10 to 20%.", "The former's intensities of over 10 km/mol changed by a median of under 1% (at most 87%).", "The former's intensities of over 10 km/mol changed by a median 3% (at most 25%).", "Wavenumbers are unscaled, and are for this one structure at rest, with its periodic images moving in phase. Overtones, Fermi resonances, line widths, temperature, other conformers and sites, and coupling to groups that are held are all left out."], "before_the_step": {"moving_atoms": "Si₃H₃O₃", "modes_given": "9 of 27", "bands": [{"assignment": "O–H stretch of weakly hydrogen-bonded OH on Si", "at": "O105 O106", "modes": 2, "harmonic_per_cm": {"r²SCAN+rVV10": 3773, "rev-vdW-DF2": 3622, "PBEsol": 3588}, "with_anharmonicity_per_cm": 3582, "harmonic_with_D_per_cm": 2747, "normal_intensity_km_per_mol": {"r²SCAN+rVV10": 8.9, "rev-vdW-DF2": 6.0, "PBEsol": 3.4}, "bond_Å": {"r²SCAN+rVV10": 0.964, "rev-vdW-DF2": 0.976, "PBEsol": 0.979}, "force_constant_eV_per_Å2": 48.9, "hydrogen_bond": "2.55 Å from H to O"}, {"assignment": "O–H stretch of weakly hydrogen-bonded OH on Si", "at": "O98", "modes": 1, "harmonic_per_cm": {"r²SCAN+rVV10": 3697, "rev-vdW-DF2": 3540, "PBEsol": 3493}, "with_anharmonicity_per_cm": 3500, "harmonic_with_D_per_cm": 2693, "bond_Å": {"r²SCAN+rVV10": 0.968, "rev-vdW-DF2": 0.981, "PBEsol": 0.984}, "force_constant_eV_per_Å2": 47.1, "hydrogen_bond": "2.30 Å from H to O"}, {"assignment": "bend of OH on Si", "at": "O98", "share_percent": 61, "mixed_with": "Si–O stretch of OH on Si (21%); motion of the slab's own bonds (17%)", "modes": 1, "harmonic_per_cm": {"r²SCAN+rVV10": 983, "rev-vdW-DF2": 976, "PBEsol": 991}}, {"assignment": "Si–O stretch of OH on Si", "at": "O98 O105 O106", "share_percent": 51, "mixed_with": "bend of OH on Si (29%); motion of the slab's own bonds (20%)", "modes": 5, "harmonic_per_cm": {"r²SCAN+rVV10": 915, "rev-vdW-DF2": 894, "PBEsol": 905}, "range_per_cm": [891, 957], "harmonic_with_D_per_cm": 873, "bond_Å": {"r²SCAN+rVV10": 1.63, "rev-vdW-DF2": 1.644, "PBEsol": 1.641}, "force_constant_eV_per_Å2": 26.4}], "strongest_left_out_for_their_coupling": ["torsion of OH on Si"], "agreement": "rev-vdW-DF2's wavenumbers lie a mean 2.8% below r²SCAN+rVV10's, and it agrees on the order of 2 of 2 pairs of bands 20 to 200 cm⁻¹ apart. PBEsol's wavenumbers lie a mean 2.7% below r²SCAN+rVV10's, and it agrees on the order of 2 of 2 pairs of bands 20 to 200 cm⁻¹ apart."}, "after_the_step": {"moving_atoms": "IrSi₃C₈H₁₄O₃", "modes_given": "59 of 87", "bands": [{"assignment": "O–H stretch of OH on Ir and Si", "at": "O105", "modes": 1, "harmonic_per_cm": {"r²SCAN+rVV10": 3739, "rev-vdW-DF2": 3604, "PBEsol": 3377}, "with_anharmonicity_per_cm": 3547, "harmonic_with_D_per_cm": 2721, "bond_Å": {"r²SCAN+rVV10": 0.966, "rev-vdW-DF2": 0.977, "PBEsol": 0.991}, "force_constant_eV_per_Å2": 47.5}, {"assignment": "O–H stretch of hydrogen-bonded OH on Si", "at": "O106", "modes": 1, "harmonic_per_cm": {"r²SCAN+rVV10": 3522, "rev-vdW-DF2": 3355, "PBEsol": 3252}, "with_anharmonicity_per_cm": 3298, "harmonic_with_D_per_cm": 2567, "bond_Å": {"r²SCAN+rVV10": 0.977, "rev-vdW-DF2": 0.99, "PBEsol": 0.997}, "force_constant_eV_per_Å2": 43.2, "hydrogen_bond": "2.07 Å from H to O"}, {"assignment": "antisymmetric C–H stretch of CH₂ on two C", "at": "C130 C131 C134 C135", "share_percent": 76, "mixed_with": "C–H stretch of CH on two C and Ir (18%)", "modes": 3, "harmonic_per_cm": {"r²SCAN+rVV10": 3074, "rev-vdW-DF2": 2989, "PBEsol": 3011}, "range_per_cm": [3043, 3076], "by_field_per_cm": {"normal": 3066, "in_plane": 3075}, "with_anharmonicity_per_cm": 2942, "harmonic_with_D_per_cm": 2274, "normal_intensity_km_per_mol": {"r²SCAN+rVV10": 12, "rev-vdW-DF2": 16, "PBEsol": 11}, "in_plane_intensity_km_per_mol": {"PBEsol": 76}, "bond_Å": {"r²SCAN+rVV10": 1.094, "rev-vdW-DF2": 1.103, "PBEsol": 1.104}, "force_constant_eV_per_Å2": 29.5}, {"assignment": "C–H stretch of CH on two C and Ir", "at": "C132 C133 C136 C137", "share_percent": 62, "mixed_with": "antisymmetric C–H stretch of CH₂ on two C (27%)", "modes": 5, "harmonic_per_cm": {"r²SCAN+rVV10": 3059, "rev-vdW-DF2": 2976, "PBEsol": 3005}, "range_per_cm": [3025, 3085], "by_field_per_cm": {"normal": 3072, "in_plane": 3056}, "with_anharmonicity_per_cm": 2926, "harmonic_with_D_per_cm": 2263, "normal_intensity_km_per_mol": {"r²SCAN+rVV10": 13, "rev-vdW-DF2": 15, "PBEsol": 8.9}, "in_plane_intensity_km_per_mol": {"PBEsol": 53}, "bond_Å": {"r²SCAN+rVV10": 1.093, "rev-vdW-DF2": 1.101, "PBEsol": 1.102}, "force_constant_eV_per_Å2": 30.1}, {"assignment": "symmetric C–H stretch of CH₂ on two C", "at": "C130 C134", "share_percent": 78, "mixed_with": "C–H stretch of CH on two C and Ir (18%)", "modes": 2, "harmonic_per_cm": {"r²SCAN+rVV10": 3032, "rev-vdW-DF2": 2951, "PBEsol": 2960}, "range_per_cm": [3027, 3033], "by_field_per_cm": {"normal": 3032, "in_plane": 3027}, "with_anharmonicity_per_cm": 2900, "harmonic_with_D_per_cm": 2206, "normal_intensity_km_per_mol": {"r²SCAN+rVV10": 51, "rev-vdW-DF2": 36, "PBEsol": 40}, "in_plane_intensity_km_per_mol": {"PBEsol": 12}, "bond_Å": {"r²SCAN+rVV10": 1.094, "rev-vdW-DF2": 1.103, "PBEsol": 1.104}, "force_constant_eV_per_Å2": 29.4}, {"assignment": "symmetric C–H stretch of CH₂ on two C", "at": "C135", "share_percent": 71, "mixed_with": "C–H stretch of CH₂ on two C (29%)", "modes": 1, "harmonic_per_cm": {"r²SCAN+rVV10": 2989, "rev-vdW-DF2": 2908, "PBEsol": 2927}, "with_anharmonicity_per_cm": 2857, "harmonic_with_D_per_cm": 2179, "normal_intensity_km_per_mol": {"r²SCAN+rVV10": 24, "rev-vdW-DF2": 22, "PBEsol": 15}, "in_plane_intensity_km_per_mol": {"PBEsol": 13}, "bond_Å": {"r²SCAN+rVV10": 1.099, "rev-vdW-DF2": 1.108, "PBEsol": 1.109}, "force_constant_eV_per_Å2": 28.2}, {"assignment": "C–H stretch of CH₂ on two C", "at": "C131", "share_percent": 69, "mixed_with": "symmetric C–H stretch of CH₂ on two C (31%)", "modes": 1, "harmonic_per_cm": {"r²SCAN+rVV10": 2988, "rev-vdW-DF2": 2908, "PBEsol": 2925}, "with_anharmonicity_per_cm": 2855, "harmonic_with_D_per_cm": 2177, "normal_intensity_km_per_mol": {"r²SCAN+rVV10": 0.5, "rev-vdW-DF2": 1.4, "PBEsol": 3.6}, "in_plane_intensity_km_per_mol": {"PBEsol": 33}, "bond_Å": {"r²SCAN+rVV10": 1.099, "rev-vdW-DF2": 1.108, "PBEsol": 1.109}, "force_constant_eV_per_Å2": 28.2}, {"assignment": "bend of CH on two C and Ir", "at": "C136 C137", "share_percent": 32, "mixed_with": "C–C stretch of CH on two C and Ir (29%); scissor of CH₂ on two C (24%)", "modes": 1, "harmonic_per_cm": {"r²SCAN+rVV10": 1474, "rev-vdW-DF2": 1434, "PBEsol": 1440}, "normal_intensity_km_per_mol": {"r²SCAN+rVV10": 0.0, "rev-vdW-DF2": 0.1, "PBEsol": 0.0}, "in_plane_intensity_km_per_mol": {"PBEsol": 2.6}}, {"assignment": "scissor of CH₂ on two C", "at": "C130 C131 C134 C135", "share_percent": 66, "mixed_with": "bend of CH on two C and Ir (13%); C–C stretch of CH on two C and Ir (12%)", "modes": 5, "harmonic_per_cm": {"r²SCAN+rVV10": 1473, "rev-vdW-DF2": 1432, "PBEsol": 1414}, "range_per_cm": [1452, 1504], "by_field_per_cm": {"normal": 1491, "in_plane": 1468}, "harmonic_with_D_per_cm": 1155, "normal_intensity_km_per_mol": {"r²SCAN+rVV10": 6.2, "rev-vdW-DF2": 6.1, "PBEsol": 8.4}, "in_plane_intensity_km_per_mol": {"PBEsol": 19}}, {"assignment": "bend of CH on two C and Ir", "at": "C132 C133 C136 C137", "share_percent": 74, "modes": 2, "harmonic_per_cm": {"r²SCAN+rVV10": 1380, "rev-vdW-DF2": 1341, "PBEsol": 1322}, "normal_intensity_km_per_mol": {"r²SCAN+rVV10": 0.0, "rev-vdW-DF2": 0.0, "PBEsol": 0.0}, "in_plane_intensity_km_per_mol": {"PBEsol": 0.6}}, {"assignment": "wag of CH₂ on two C", "at": "C130 C131 C134 C135", "share_percent": 62, "mixed_with": "twist of CH₂ on two C (17%)", "modes": 4, "harmonic_per_cm": {"r²SCAN+rVV10": 1339, "rev-vdW-DF2": 1303, "PBEsol": 1286}, "range_per_cm": [1316, 1349], "normal_intensity_km_per_mol": {"r²SCAN+rVV10": 0.6, "rev-vdW-DF2": 0.6, "PBEsol": 0.3}, "in_plane_intensity_km_per_mol": {"PBEsol": 11}}, {"assignment": "twist of CH₂ on two C", "at": "C130 C131 C134 C135", "share_percent": 43, "mixed_with": "bend of CH on two C and Ir (27%); wag of CH₂ on two C (15%)", "modes": 5, "harmonic_per_cm": {"r²SCAN+rVV10": 1209, "rev-vdW-DF2": 1174, "PBEsol": 1157}, "range_per_cm": [1176, 1259], "by_field_per_cm": {"normal": 1203, "in_plane": 1218}, "harmonic_with_D_per_cm": 913, "normal_intensity_km_per_mol": {"r²SCAN+rVV10": 8.5, "rev-vdW-DF2": 8.2, "PBEsol": 9.1}, "in_plane_intensity_km_per_mol": {"PBEsol": 5.9}}, {"assignment": "bend of CH on two C and Ir", "at": "C132 C133 C136 C137", "share_percent": 40, "mixed_with": "twist of CH₂ on two C (34%)", "modes": 1, "harmonic_per_cm": {"r²SCAN+rVV10": 1187, "rev-vdW-DF2": 1153, "PBEsol": 1138}}, {"assignment": "C–C stretch of CH₂ on two C", "at": "C130 C131 C134 C135", "share_percent": 27, "mixed_with": "rock of CH₂ on two C (19%); wag of CH₂ on two C (16%)", "modes": 1, "harmonic_per_cm": {"r²SCAN+rVV10": 1099, "rev-vdW-DF2": 1073, "PBEsol": 1070}, "normal_intensity_km_per_mol": {"r²SCAN+rVV10": 1.0, "rev-vdW-DF2": 0.9, "PBEsol": 7.2}, "in_plane_intensity_km_per_mol": {"PBEsol": 1.9}, "bond_Å": {"r²SCAN+rVV10": 1.524, "rev-vdW-DF2": 1.528, "PBEsol": 1.522}, "force_constant_eV_per_Å2": 17.6}, {"assignment": "rock of CH₂ on two C", "at": "C130 C131 C134 C135", "share_percent": 35, "modes": 1, "harmonic_per_cm": {"r²SCAN+rVV10": 1093, "rev-vdW-DF2": 1061, "PBEsol": 1048}, "normal_intensity_km_per_mol": {"r²SCAN+rVV10": 0.1, "rev-vdW-DF2": 1.3, "PBEsol": 9.2}}, {"assignment": "bend of OH on Ir and Si", "at": "O105", "share_percent": 58, "modes": 1, "harmonic_per_cm": {"r²SCAN+rVV10": 1051, "rev-vdW-DF2": 1032, "PBEsol": 1090}}, {"assignment": "bend of OH on Si", "at": "O106", "share_percent": 61, "modes": 1, "harmonic_per_cm": {"r²SCAN+rVV10": 1050, "rev-vdW-DF2": 1047, "PBEsol": 1070}}, {"assignment": "bend of CH on two C and Ir", "at": "C132 C133 C136 C137", "share_percent": 54, "modes": 1, "harmonic_per_cm": {"r²SCAN+rVV10": 1029, "rev-vdW-DF2": 1000, "PBEsol": 990}}, {"assignment": "C–C stretch of CH₂ on two C", "at": "C131 C135", "share_percent": 28, "mixed_with": "rock of CH₂ on two C (20%)", "modes": 1, "harmonic_per_cm": {"r²SCAN+rVV10": 1017, "rev-vdW-DF2": 993, "PBEsol": 1004}, "bond_Å": {"r²SCAN+rVV10": 1.528, "rev-vdW-DF2": 1.533, "PBEsol": 1.526}, "force_constant_eV_per_Å2": 17.2}, {"assignment": "Si–O stretch of O on Ir and Si", "at": "O98", "share_percent": 31, "mixed_with": "rock of CH₂ on two C (20%)", "modes": 2, "harmonic_per_cm": {"r²SCAN+rVV10": 1017, "rev-vdW-DF2": 985, "PBEsol": 990}, "range_per_cm": [1012, 1024], "by_field_per_cm": {"normal": 1020, "in_plane": 1015}, "bond_Å": {"r²SCAN+rVV10": 1.593, "rev-vdW-DF2": 1.607, "PBEsol": 1.605}, "force_constant_eV_per_Å2": 30.6}, {"assignment": "bend of CH on two C and Ir", "at": "C132 C133 C137", "share_percent": 44, "mixed_with": "C–C stretch of CH₂ on two C (24%)", "modes": 2, "harmonic_per_cm": {"r²SCAN+rVV10": 988, "rev-vdW-DF2": 961, "PBEsol": 962}, "range_per_cm": [985, 991], "normal_intensity_km_per_mol": {"r²SCAN+rVV10": 0.6, "rev-vdW-DF2": 3.9, "PBEsol": 0.5}}, {"assignment": "bend of CH on two C and Ir", "at": "C133 C136 C137", "share_percent": 59, "modes": 1, "harmonic_per_cm": {"r²SCAN+rVV10": 944, "rev-vdW-DF2": 918, "PBEsol": 920}}, {"assignment": "Si–O stretch of OH on Si", "at": "O106", "modes": 1, "harmonic_per_cm": {"r²SCAN+rVV10": 925, "rev-vdW-DF2": 893, "PBEsol": 906}, "harmonic_with_D_per_cm": 927, "bond_Å": {"r²SCAN+rVV10": 1.627, "rev-vdW-DF2": 1.641, "PBEsol": 1.637}, "force_constant_eV_per_Å2": 26.4}, {"assignment": "bend of CH on two C and Ir", "at": "C132 C133", "share_percent": 29, "mixed_with": "rock of CH₂ on two C (24%)", "modes": 1, "harmonic_per_cm": {"r²SCAN+rVV10": 909, "rev-vdW-DF2": 884, "PBEsol": 888}}, {"assignment": "C–C stretch of CH₂ on two C", "at": "C130 C131 C134 C135", "share_percent": 37, "mixed_with": "bend of CH on two C and Ir (24%); rock of CH₂ on two C (17%)", "modes": 1, "harmonic_per_cm": {"r²SCAN+rVV10": 889, "rev-vdW-DF2": 867, "PBEsol": 871}, "harmonic_with_D_per_cm": 751, "normal_intensity_km_per_mol": {"r²SCAN+rVV10": 1.4, "rev-vdW-DF2": 1.3, "PBEsol": 0.8}, "bond_Å": {"r²SCAN+rVV10": 1.526, "rev-vdW-DF2": 1.531, "PBEsol": 1.525}, "force_constant_eV_per_Å2": 17.4}, {"assignment": "rock of CH₂ on two C", "at": "C135", "share_percent": 37, "mixed_with": "Si–O stretch of OH on Ir and Si (22%); bend of CH on two C and Ir (18%)", "modes": 1, "harmonic_per_cm": {"r²SCAN+rVV10": 853, "rev-vdW-DF2": 826, "PBEsol": 821}, "in_plane_intensity_km_per_mol": {"PBEsol": 1.6}}, {"assignment": "Si–O stretch of OH on Ir and Si", "at": "O105", "share_percent": 64, "modes": 1, "harmonic_per_cm": {"r²SCAN+rVV10": 850, "rev-vdW-DF2": 818, "PBEsol": 829}, "bond_Å": {"r²SCAN+rVV10": 1.666, "rev-vdW-DF2": 1.682, "PBEsol": 1.676}, "force_constant_eV_per_Å2": 20.2}, {"assignment": "bend of CH on two C and Ir", "at": "C132 C133 C136 C137", "share_percent": 40, "mixed_with": "rock of CH₂ on two C (21%)", "modes": 1, "harmonic_per_cm": {"r²SCAN+rVV10": 837, "rev-vdW-DF2": 810, "PBEsol": 819}, "in_plane_intensity_km_per_mol": {"PBEsol": 0.4}}, {"assignment": "C–C stretch of CH₂ on two C", "at": "C130 C131 C134 C135", "share_percent": 38, "mixed_with": "bend of CH on two C and Ir (37%)", "modes": 1, "harmonic_per_cm": {"r²SCAN+rVV10": 794, "rev-vdW-DF2": 774, "PBEsol": 787}, "normal_intensity_km_per_mol": {"r²SCAN+rVV10": 1.3, "rev-vdW-DF2": 0.8, "PBEsol": 1.1}, "in_plane_intensity_km_per_mol": {"PBEsol": 0.3}, "bond_Å": {"r²SCAN+rVV10": 1.522, "rev-vdW-DF2": 1.526, "PBEsol": 1.52}, "force_constant_eV_per_Å2": 17.8}, {"assignment": "skeletal bend at CH on two C and Ir", "at": "C132 C136", "share_percent": 53, "mixed_with": "skeletal bend at Ir on four C and two O (22%)", "modes": 1, "harmonic_per_cm": {"r²SCAN+rVV10": 709, "rev-vdW-DF2": 689, "PBEsol": 690}, "normal_intensity_km_per_mol": {"r²SCAN+rVV10": 0.3, "rev-vdW-DF2": 0.3, "PBEsol": 9.7}}, {"assignment": "rock of CH₂ on two C", "at": "C130 C131 C134 C135", "share_percent": 62, "modes": 1, "harmonic_per_cm": {"r²SCAN+rVV10": 699, "rev-vdW-DF2": 677, "PBEsol": 670}, "harmonic_with_D_per_cm": 558, "normal_intensity_km_per_mol": {"r²SCAN+rVV10": 0.1, "rev-vdW-DF2": 0.1, "PBEsol": 0.0}}, {"assignment": "skeletal bend at CH on two C and Ir", "at": "C132 C133 C136 C137", "share_percent": 50, "mixed_with": "antisymmetric Ir–C stretch of CH on two C and Ir (29%)", "modes": 1, "harmonic_per_cm": {"r²SCAN+rVV10": 616, "rev-vdW-DF2": 595, "PBEsol": 601}, "harmonic_with_D_per_cm": 538, "normal_intensity_km_per_mol": {"r²SCAN+rVV10": 0.1, "rev-vdW-DF2": 0.0, "PBEsol": 0.0}, "in_plane_intensity_km_per_mol": {"PBEsol": 1.6}}, {"assignment": "symmetric Ir–C stretch of CH on two C and Ir", "at": "C133 C136 C137", "share_percent": 38, "mixed_with": "skeletal bend at CH on two C and Ir (35%)", "modes": 1, "harmonic_per_cm": {"r²SCAN+rVV10": 561, "rev-vdW-DF2": 546, "PBEsol": 553}, "harmonic_with_D_per_cm": 525, "normal_intensity_km_per_mol": {"r²SCAN+rVV10": 1.2, "rev-vdW-DF2": 0.8, "PBEsol": 0.6}, "bond_Å": {"r²SCAN+rVV10": 2.075, "rev-vdW-DF2": 2.086, "PBEsol": 2.072}, "force_constant_eV_per_Å2": 9.5}, {"assignment": "antisymmetric Ir–C stretch of CH on two C and Ir", "at": "C132 C136", "share_percent": 38, "mixed_with": "skeletal bend at CH on two C and Ir (29%); rock of CH₂ on two C (17%)", "modes": 2, "harmonic_per_cm": {"r²SCAN+rVV10": 512, "rev-vdW-DF2": 497, "PBEsol": 503}, "range_per_cm": [511, 535], "harmonic_with_D_per_cm": 459, "normal_intensity_km_per_mol": {"r²SCAN+rVV10": 0.5, "rev-vdW-DF2": 0.4, "PBEsol": 0.1}, "bond_Å": {"r²SCAN+rVV10": 2.07, "rev-vdW-DF2": 2.08, "PBEsol": 2.066}, "force_constant_eV_per_Å2": 9.8}, {"assignment": "antisymmetric Ir–C stretch of CH on two C and Ir", "at": "C132 C133 C137", "share_percent": 44, "mixed_with": "rock of CH₂ on two C (15%)", "modes": 1, "harmonic_per_cm": {"r²SCAN+rVV10": 433, "rev-vdW-DF2": 421, "PBEsol": 426}, "harmonic_with_D_per_cm": 391, "normal_intensity_km_per_mol": {"r²SCAN+rVV10": 0.3, "rev-vdW-DF2": 0.3, "PBEsol": 0.1}, "bond_Å": {"r²SCAN+rVV10": 2.075, "rev-vdW-DF2": 2.085, "PBEsol": 2.071}, "force_constant_eV_per_Å2": 9.5}, {"assignment": "rock of CH₂ on two C", "at": "C131 C135", "share_percent": 31, "mixed_with": "skeletal bend at Ir on four C and two O (22%); Ir–C stretch of CH on two C and Ir (19%)", "coupling_percent": 5, "modes": 1, "harmonic_per_cm": {"r²SCAN+rVV10": 420, "rev-vdW-DF2": 407, "PBEsol": 407}, "harmonic_with_D_per_cm": 380, "normal_intensity_km_per_mol": {"r²SCAN+rVV10": 0.2, "rev-vdW-DF2": 0.5, "PBEsol": 1.8}, "in_plane_intensity_km_per_mol": {"PBEsol": 1.2}}], "strongest_left_out_for_their_coupling": ["bend of OH on Ir and Si", "skeletal bend at Ir on four C and two O", "torsion of OH on Si", "Ir–O stretch of O on Ir and Si"], "agreement": "rev-vdW-DF2's wavenumbers lie a mean 2.8% below r²SCAN+rVV10's, and it agrees on the order of 165 of 165 pairs of bands 20 to 200 cm⁻¹ apart. PBEsol's wavenumbers lie a mean 2.7% below r²SCAN+rVV10's, and it agrees on the order of 161 of 165 pairs of bands 20 to 200 cm⁻¹ apart."}, "difference_spectrum": {"about": "r²SCAN+rVV10's harmonic spectrum of the moving groups alone, after the step less before, for a field along the normal, with Gaussian lines 20 cm⁻¹ wide at half height. These are its largest peaks above 1140 cm⁻¹ that come from the bands given, each as the km/mol of one line of the same height. A band that only shifts makes a loss beside a gain, though one of the two can be too low or too weak to be listed. Gases aren't included. Nor are any groups that were held, whose intensities can change by as much or more, as an adsorbate screens or turns them.", "peaks": [{"per_cm": 3773, "mostly": "O–H stretch of weakly hydrogen-bonded OH on Si"}, {"per_cm": 3739, "mostly": "O–H stretch of OH on Ir and Si"}, {"per_cm": 3697, "mostly": "O–H stretch of weakly hydrogen-bonded OH on Si"}, {"per_cm": 3522, "mostly": "O–H stretch of hydrogen-bonded OH on Si"}, {"per_cm": 3081, "mostly": "C–H stretch of CH on two C and Ir"}, {"per_cm": 3032, "gain": 53, "mostly": "symmetric C–H stretch of CH₂ on two C"}, {"per_cm": 2989, "gain": 24, "mostly": "symmetric C–H stretch of CH₂ on two C"}, {"per_cm": 1504, "gain": 4.4, "mostly": "scissor of CH₂ on two C"}, {"per_cm": 1452, "gain": 1.1, "mostly": "scissor of CH₂ on two C"}, {"per_cm": 1258, "gain": 2.3, "mostly": "twist of CH₂ on two C"}, {"per_cm": 1179, "gain": 6.7, "mostly": "twist of CH₂ on two C"}], "held_groups": "By PBEsol's forces in fields of ±0.1 V/Å, and with each bond as a local mode, the held bonds' stretches' summed normal intensity goes from 35 to 25 km/mol for 5 O–H."}, "notes": ["In PBEsol's structure after the step, bonds point up to 48° away from their directions in r²SCAN+rVV10's (most of all H102–O105), so the two methods' values are for different conformers."], "run_times": ["r²SCAN+rVV10 relaxation in VASP, after a rough warm-up in PBEsol, 2 runs (112 to 132 atoms): 509 to 854 s each on 32 vCPUs (AMD EPYC).", "r²SCAN+rVV10 force constants and dipole derivatives by finite differences in VASP, after a rough warm-up in PBEsol, 12 runs (112 to 132 atoms): 931 to 9,635 s each on 32 vCPUs (AMD EPYC, Intel Xeon).", "rev-vdW-DF2 relaxation in VASP, after a rough warm-up in PBEsol, 2 runs (112 to 132 atoms): 1,349 to 2,155 s each on 16 vCPUs (AMD EPYC).", "rev-vdW-DF2 force constants and dipole derivatives by finite differences in VASP, after a rough warm-up in PBEsol, 8 runs (112 to 132 atoms): 891 to 11,921 s each on 16 vCPUs (AMD EPYC).", "PBEsol relaxation in VASP, after a rough warm-up in PBEsol, 3 runs (112 to 132 atoms): 649 to 5,917 s each on 16 vCPUs (AMD EPYC).", "PBEsol force constants and dipole derivatives by finite differences in VASP, after a rough warm-up in PBEsol, 8 runs (112 to 132 atoms): 567 to 5,217 s each on 16 vCPUs (AMD EPYC).", "PBEsol Born charges by perturbation theory in VASP, after a rough warm-up in PBEsol, 2 runs (112 to 132 atoms): 2,656 to 4,891 s each on 16 vCPUs (AMD EPYC, Intel Xeon).", "PBEsol forces in two fields along the normal in VASP, after a rough warm-up in PBEsol, 2 runs (112 to 132 atoms): 276 to 429 s each on 16 vCPUs (AMD EPYC, Intel Xeon)."]}